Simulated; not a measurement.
{"formula": "VNiSb2", "space_group": "Pnma", "property": "electric field gradients and quadrupole couplings", "method": {"name": "r²SCAN", "program": "our DFT code", "known_error": "In our tests on 74 crystals, none a known magnet or with a U, 83 quadrupole couplings lay typically 10% from the measured ones, but small ones can be far off, and in four salts with nearly degenerate d orbitals Fe's Mössbauer splittings were mostly 1.6 to 3 times too large."}, "notes": ["The gradients are for atoms at rest. Vzz is the tensor's principal value of largest size. A coupling is the size of eQVzz/h, for the isotope's tabulated quadrupole moment Q (Stone, IAEA, INDC(NDS)-0833, 2021). A site's number counts its element's sites in the structure's order.", "Spin–orbit coupling is left out, which can move the gradients at and beside Sb. In our tests it moved some heavy elements' by next to nothing, and Bi's in Bi₂Se₃ by over half.", "The gradient at Ni is less sure than the known error says. In our repeats of gradients over 0.3 × 10²¹ V/m² that passed our other checks, our DFT code's and VASP's sizes differed by over a quarter at 17 of 48 sites of Ni and 12 of 44 of Ir, against 4% of all others.", "The gradients are those of the magnetic state, whose order, uneven filling of the orbitals or slight distortion can give a site a gradient or an asymmetry that the structure's symmetry forbids. Where it makes a site's atoms differ, the largest is given. An NQR line leaves out the hyperfine field of that order, which would split it.", "The remaining notes are on the crystal's structure and ground state.", "r²SCAN can give a metal moments that are too large, or that the real one lacks, and can choose the wrong order."], "caution": "Some of these results are doubtful; see the notes after them.", "values": {"sites": {"V": {"Vzz_1e21_V_per_m2": 1.44, "asymmetry": 0.07, "isotope": "51V", "quadrupole_coupling_size_MHz": 1.81, "highest_NQR_line_MHz": 0.387}, "Ni": {"Vzz_1e21_V_per_m2": 1.96, "asymmetry": 0.81, "isotope": "61Ni", "quadrupole_coupling_size_MHz": 7.69, "highest_NQR_line_MHz": 4.24}, "Sb1": {"Vzz_1e21_V_per_m2": -19.5, "asymmetry": 0.76, "Vzz_axis": "along b", "isotope": "121Sb", "quadrupole_coupling_size_MHz": 256, "highest_NQR_line_MHz": 70.4}, "Sb2": {"Vzz_1e21_V_per_m2": 15.1, "asymmetry": 0.32, "Vzz_axis": "at 83° to its shortest bond (to Ni)", "isotope": "121Sb", "quadrupole_coupling_size_MHz": 199, "highest_NQR_line_MHz": 58.5}}}, "structure": {"cell": {"a": 5.6, "b": 3.936, "c": 13.301}, "sites": [["V", "4c", -0.0025, 0.25, 0.1648], ["Ni", "4c", 0.0178, 0.25, 0.3934], ["Sb", "4c", 0.1638, 0.25, 0.6964], ["Sb", "4c", 0.2234, 0.25, 0.9603]], "relaxed_in": "r²SCAN", "starting_structure": "a guess, made by putting other elements into a known structure and scaling its cell"}, "ground_state": {"method": "r²SCAN", "program": "our DFT code", "energy_above_hull_meV_per_atom": 153, "magnetic_order": "antiferromagnetic"}, "notes_on_the_results": {"notes": ["By Löwdin's projections, Sb1's p orbital along the axis of Vzz holds 1.32 electrons, and the two across it 1.10 each on average; Sb2's p orbital along the axis of Vzz holds 1.10 electrons, and the two across it 1.25 each on average. These counts move charge from anions to cations, so they compare only between sites with like neighbours, and to about 0.03 electron. In our tests such counts followed large changes of a gradient, but not always those of about 10%.", "At V and Ni, a coarser mesh of k-points may change the gradient by up to a quarter, or by 0.04 × 10²¹ V/m² where it is small.", "Where the asymmetry is near 1, Vzz's sign and axis say little."]}, "run_times": {"this_property": ["Our DFT code, r²SCAN single point with electric field gradients, 2 runs (16 atoms, spin-polarised): 2.4 min (300 k-points) and 4.0 min (672 k-points) on 16 vCPUs (Intel Xeon).", "Our DFT code, r²SCAN single point (16 atoms, 300 k-points, spin-polarised): 2.4 min on 16 vCPUs (Intel Xeon).", "Together these used 2.3 vCPU-hours."]}}